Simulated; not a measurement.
{"formula": "RbK2PaF8", "space_group": "I-4m2", "property": "Bader charges", "method": {"name": "r²SCAN, with Bader's analysis of the density", "program": "our DFT code", "known_error": "In our tests on over 100 crystals, our DFT code's and VASP's mean charges of an element differed by 0.01 e in the median, and by about 0.3 e at most, in perchlorates, where our DFT code's match a calculation with all the electrons."}, "notes": ["A Bader charge is not an oxidation state: in a salt it's usually smaller, and in an alloy it also counts how the atoms share the space.", "Our own script averages the atoms' charges, and gives any maximum of the density on a bond between two like atoms of a non-metal or metalloid to those atoms.", "The values leave out spin–orbit coupling.", "The remaining notes are on the crystal's structure and ground state.", "Few compounds of Pa have been made, so a missing competing phase is likelier than usual.", "Where empty 5f levels set the gap, that in r²SCAN can be far narrower than a hybrid functional's, and we haven't tested it against measurement.", "With spin–orbit coupling a gap in r²SCAN is usually too narrow, so it needn't be nearer the real one than the gap without."], "structure": {"cell": {"a": 5.965, "c": 12.114}, "sites": [["Rb", "2a", 0, 0, 0], ["K", "2b", 0, 0, 0.5], ["K", "2c", 0, 0.5, 0.25], ["Pa", "2d", 0, 0.5, 0.75], ["F", "16j", 0.212, 0.2828, 0.6445]], "relaxed_in": "r²SCAN", "starting_structure": "a calculated one from the Alexandria database"}, "values": {"mean_charges_e": {"Rb": 0.91, "K": 0.91, "Pa": 3.29, "F": -0.75}, "mean_basin_volumes_Å3": {"Rb": 24.1, "K": 19.4, "Pa": 14.9, "F": 15.8}}, "ground_state": {"method": "r²SCAN", "program": "our DFT code", "energy_above_hull_meV_per_atom": 6, "magnetic_order": "none"}, "notes_on_the_results": {"notes": ["The basins leave out 5% of the cell, where the density is under 0.001 electrons per bohr³."]}, "run_times": {"this_property": ["Our DFT code, r²SCAN single point with Bader charges (12 atoms, 200 k-points): 22 s on 4 vCPUs (Intel Xeon)."]}}